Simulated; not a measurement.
{"formula": "V2CoRh", "space_group": "P4/mmm", "property": "electric field gradients and quadrupole couplings", "method": {"name": "r²SCAN", "program": "dft", "known_error": "In our tests on 74 crystals, none a known magnet or with a U, 83 quadrupole couplings lay typically 10% from the measured ones, but small ones can be far off, and in four salts with nearly degenerate d orbitals Fe's Mössbauer splittings were mostly 1.6 to 3 times too large."}, "notes": ["The gradients are for atoms at rest. Vzz is the tensor's principal value of largest size. A coupling is the size of eQVzz/h, for the isotope's tabulated quadrupole moment Q (Stone, IAEA, INDC(NDS)-0833, 2021).", "The gradients are those of the magnetic state, whose order, uneven filling of the orbitals or slight distortion can give a site a gradient or an asymmetry that the structure's symmetry forbids. Where it makes a site's atoms differ, the largest is given. An NQR line leaves out the hyperfine field of that order, which would split it.", "The remaining notes are on the crystal's structure and ground state.", "r²SCAN puts the magnetic metals Cr, Fe and Co too low in energy beside many of their compounds, so one that has been made can seem unstable, most of all where that element is among its competing phases.", "r²SCAN can give a metal moments that are too large, or that the real one lacks, and can choose the wrong order."], "caution": "Some of these results are doubtful; see the notes after them.", "values": {"sites": {"V": {"Vzz_1e21_V_per_m2": 1.16, "asymmetry": 0.04, "Vzz_axis": "along c", "isotope": "51V", "quadrupole_coupling_size_MHz": 1.46, "highest_NQR_line_MHz": 0.312}, "Co": {"Vzz_1e21_V_per_m2": 2.14, "asymmetry": 0.0, "isotope": "59Co", "quadrupole_coupling_size_MHz": 21.7, "highest_NQR_line_MHz": 4.65}, "Rh": {"Vzz_1e21_V_per_m2": 5.94, "asymmetry": 0.0}}}, "structure": {"cell": {"a": 3.774, "c": 3.535}, "sites": [["V", "2e", 0, 0.5, 0.5], ["Co", "1a", 0, 0, 0], ["Rh", "1c", 0.5, 0.5, 0]], "relaxed_in": "r²SCAN", "starting_structure": "a calculated one from the Alexandria database"}, "ground_state": {"method": "r²SCAN", "program": "dft", "energy_above_hull_meV_per_atom": 87, "magnetic_order": "antiferromagnetic"}, "notes_on_the_results": {"notes": ["By Löwdin's projections, V's d orbitals hold 3.94 electrons, and dxy + dx²−y² − (dxz + dyz)/2 − dz² is +0.16, with z along the axis of Vzz. These counts move charge from anions to cations, so they compare only between sites with like neighbours, and to about 0.03 electron. A positive imbalance makes Vzz more positive, but uneven p orbitals, which aren't counted, often outweigh it.", "At Co and Rh, a coarser mesh of k-points may change the gradient by up to a quarter, or by 0.04 × 10²¹ V/m² where it is small."]}, "run_times": {"this_property": ["r²SCAN single point with electric field gradients, 2 runs (8 atoms, spin-polarised): 29 s (1,728 k-points) and 37 s (3,600 k-points) on 16 vCPUs (AMD EPYC).", "r²SCAN single point (8 atoms, 810 k-points, spin-polarised): 49 s on 4 vCPUs (Intel Xeon).", "Together these used 21 vCPU-minutes."]}}